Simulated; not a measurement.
{"formula": "Sc3MnCo2", "space_group": "P4/mmm", "property": "Bader charges", "method": {"name": "r²SCAN, with Bader's analysis of the density", "program": "our DFT code", "known_error": "In our tests on over 100 crystals, our DFT code's and VASP's mean charges of an element differed by 0.01 e in the median, and by about 0.3 e at most, in perchlorates, where our DFT code's match a calculation with all the electrons."}, "notes": ["Sites are numbered by element in the order of the structure's list, and are given only where an element's atoms differ by 0.05 e or more.", "A range is over the atoms of one site, which the magnetic order or its distortion makes unlike.", "A Bader charge is not an oxidation state: in a salt it's usually smaller, and in an alloy it also counts how the atoms share the space.", "Our own script averages the atoms' charges, and gives any maximum of the density on a bond between two like atoms of a non-metal or metalloid to those atoms.", "Electrons between the atoms, as in an electride, count as an atom's unless the density has a maximum there.", "The remaining notes are on the crystal's structure and ground state.", "r²SCAN puts the magnetic metals Cr, Fe and Co too low in energy beside many of their compounds, so one that has been made can seem unstable, most of all where that element is among its competing phases.", "r²SCAN can give a metal moments that are too large, or that the real one lacks, and can choose the wrong order."], "values": {"mean_charges_e": {"Sc": 1.4, "Mn": -1.03, "Co": -1.59}, "charges_of_unlike_sites_e": {"Sc1": 1.45, "Sc2": 1.38, "Mn": {"from": -1.07, "to": -0.99}}, "mean_basin_volumes_Å3": {"Sc": 11.4, "Mn": 24.6, "Co": 21.6}}, "structure": {"cell": {"a": 3.193, "c": 10.013}, "sites": [["Sc", "1a", 0, 0, 0], ["Sc", "2g", 0, 0, 0.3064], ["Mn", "1d", 0.5, 0.5, 0.5], ["Co", "2h", 0.5, 0.5, 0.1614]], "relaxed_in": "r²SCAN", "starting_structure": "a calculated one from the Alexandria database"}, "ground_state": {"method": "r²SCAN", "program": "our DFT code", "energy_above_hull_meV_per_atom": 11, "magnetic_order": "ferrimagnetic"}, "run_times": {"this_property": ["Our DFT code, r²SCAN single point with Bader charges (12 atoms, 512 k-points, spin-polarised): 3.0 min on 4 vCPUs (Intel Xeon)."]}}